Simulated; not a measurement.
{"formula": "NdTa7O19", "space_group": "P-6c2", "property": "infrared spectrum", "method": {"name": "r²SCAN, from the harmonic vibrations at Γ and the Born charges", "program": "our DFT code", "known_error": "In our tests of r²SCAN on 200 measured infrared and Raman lines of 41 crystals, half of the frequencies were within 1.6% and nine in ten within 7%, soft ones worst, but no intensity was compared with a measurement; none of those tests used our PAW files with 4f in the core."}, "notes": ["By symmetry, the optical modes are 13A1′ + 26E″, seen in Raman spectra alone; 13A2″, seen in infrared spectra alone; 27E′, seen in both Raman and infrared spectra; and 12A1″ + 15A2′, seen in neither.", "Only a few kinds of bond are examined in naming a mode's motion, so it may also stretch others.", "The lines are at their harmonic, transverse frequencies. Stability away from Γ wasn't calculated. Intensities are areas, averaged over directions and for a mole of the formula as it's written. A relative one has the largest as 100, and is null where symmetry forbids the line. Brackets give the direction of the field that is absorbed. Only the main shares of the kinetic energy are given.", "The values leave out spin–orbit coupling.", "The remaining notes are on the crystal's structure and ground state.", "Nd is calculated as trivalent, with its 4f electrons held in the core, so their moment and levels are left out. Its PAW file is pslibrary's, regenerated with an added f projector that was set by agreement with VASP.", "The gap in r²SCAN is usually too narrow, but the 4f levels that are left out, above all Pr's and Tb's, can really lie inside a wide gap, and make the real one narrower still.", "With spin–orbit coupling a gap in r²SCAN is usually too narrow, so it needn't be nearer the real one than the gap without.", "The ground state's values with spin–orbit coupling are our DFT code's without it, plus the changes that VASP finds in r²SCAN, since our DFT code can't add it with our PAW files that hold 4f electrons in the core."], "caution": "Some of these results are doubtful; see the notes after them.", "structure": {"cell": {"a": 6.232, "c": 19.981}, "sites": [["Nd", "2a", 0, 0, 0], ["Ta", "2c", "1/3", "2/3", 0], ["Ta", "12l", 0.0266, 0.3345, 0.1561], ["O", "4g", 0, 0, 0.1319], ["O", "4h", "1/3", "2/3", 0.1677], ["O", "6k", 0.0431, 0.2896, 0.25], ["O", "12l", 0.0976, 0.3855, 0.057], ["O", "12l", 0.4205, 0.0874, 0.6536]], "relaxed_in": "r²SCAN", "starting_structure": "a measured one from the Crystallography Open Database"}, "values": {"infrared_active_lines": 40, "strongest_line_cm-1": 271, "its_intensity_km_per_mol": 6275, "total_intensity_km_per_mol": 46327, "highest_polar_longitudinal_frequency_cm-1": 990, "lines": [{"frequency_cm-1": 42, "symmetry": "E″", "relative_intensity": null, "raman_active": true, "kinetic_energy": "Ta 83%"}, {"frequency_cm-1": 49, "symmetry": "E′ (⊥ c)", "relative_intensity": 0, "raman_active": true, "kinetic_energy": "Ta 87%"}, {"frequency_cm-1": 56, "symmetry": "E″", "relative_intensity": null, "raman_active": true, "kinetic_energy": "Ta 94%"}, {"frequency_cm-1": 83, "symmetry": "E″", "relative_intensity": null, "raman_active": true, "kinetic_energy": "Ta 67%, Nd 28%"}, {"frequency_cm-1": 93, "symmetry": "A2′", "relative_intensity": null, "raman_active": false, "kinetic_energy": "Nd 81%"}, {"frequency_cm-1": 94, "symmetry": "E″", "relative_intensity": null, "raman_active": true, "kinetic_energy": "Ta 77%, Nd 19%"}, {"frequency_cm-1": 95, "symmetry": "E′ (⊥ c)", "relative_intensity": 5, "raman_active": true, "kinetic_energy": "Ta 52%, Nd 40%"}, {"frequency_cm-1": 95, "symmetry": "A2″ (∥ c)", "relative_intensity": 3, "raman_active": false, "kinetic_energy": "Nd 66%, Ta 32%"}, {"frequency_cm-1": 98, "symmetry": "A1″", "relative_intensity": null, "raman_active": false, "kinetic_energy": "Ta 79%, O 21%"}, {"frequency_cm-1": 125, "symmetry": "A2′", "relative_intensity": null, "raman_active": false, "kinetic_energy": "Ta 78%, O 22%"}, {"frequency_cm-1": 135, "symmetry": "E″", "relative_intensity": null, "raman_active": true, "kinetic_energy": "Ta 85%"}, {"frequency_cm-1": 152, "symmetry": "E′ (⊥ c)", "relative_intensity": 0, "raman_active": true, "kinetic_energy": "Ta 45%, O 42%"}, {"frequency_cm-1": 155, "symmetry": "A1′", "relative_intensity": null, "raman_active": true, "kinetic_energy": "Ta 72%, O 28%"}, {"frequency_cm-1": 157, "symmetry": "A2″ (∥ c)", "relative_intensity": 2, "raman_active": false, "kinetic_energy": "Ta 92%"}, {"frequency_cm-1": 157, "symmetry": "E′ (⊥ c)", "relative_intensity": 24, "raman_active": true, "kinetic_energy": "Ta 51%, O 30%, Nd 19%"}, {"frequency_cm-1": 158, "symmetry": "A2′", "relative_intensity": null, "raman_active": false, "kinetic_energy": "Ta 87%"}, {"frequency_cm-1": 160, "symmetry": "E′ (⊥ c)", "relative_intensity": 18, "raman_active": true, "kinetic_energy": "Ta 59%, O 41%"}, {"frequency_cm-1": 162, "symmetry": "A1″", "relative_intensity": null, "raman_active": false, "kinetic_energy": "Ta 94%"}, {"frequency_cm-1": 163, "symmetry": "E″", "relative_intensity": null, "raman_active": true, "kinetic_energy": "Ta 61%, O 35%"}, {"frequency_cm-1": 165, "symmetry": "E″", "relative_intensity": null, "raman_active": true, "kinetic_energy": "Ta 60%, O 37%"}, {"frequency_cm-1": 169, "symmetry": "A1′", "relative_intensity": null, "raman_active": true, "kinetic_energy": "Ta 79%, O 21%"}, {"frequency_cm-1": 173, "symmetry": "A2″ (∥ c)", "relative_intensity": 65, "raman_active": false, "kinetic_energy": "O 45%, Ta 35%, Nd 20%"}, {"frequency_cm-1": 177, "symmetry": "E′ (⊥ c)", "relative_intensity": 17, "raman_active": true, "kinetic_energy": "O 67%, Ta 33%"}, {"frequency_cm-1": 186, "symmetry": "E″", "relative_intensity": null, "raman_active": true, "kinetic_energy": "Ta 43%, O 35%, Nd 22%"}, {"frequency_cm-1": 190, "symmetry": "E′ (⊥ c)", "relative_intensity": 4, "raman_active": true, "kinetic_energy": "O 57%, Ta 31%"}, {"frequency_cm-1": 195, "symmetry": "A2′", "relative_intensity": null, "raman_active": false, "kinetic_energy": "O 91%"}, {"frequency_cm-1": 196, "symmetry": "A1′", "relative_intensity": null, "raman_active": true, "kinetic_energy": "O 96%"}, {"frequency_cm-1": 203, "symmetry": "E′ (⊥ c)", "relative_intensity": 2, "raman_active": true, "kinetic_energy": "O 72%, Ta 27%"}, {"frequency_cm-1": 216, "symmetry": "A2′", "relative_intensity": null, "raman_active": false, "kinetic_energy": "O 55%, Ta 39%"}, {"frequency_cm-1": 220, "symmetry": "A1″", "relative_intensity": null, "raman_active": false, "kinetic_energy": "O 61%, Ta 39%"}, {"frequency_cm-1": 220, "symmetry": "E′ (⊥ c)", "relative_intensity": 16, "raman_active": true, "kinetic_energy": "O 57%, Ta 43%"}, {"frequency_cm-1": 223, "symmetry": "E″", "relative_intensity": null, "raman_active": true, "kinetic_energy": "O 82%"}, {"frequency_cm-1": 223, "symmetry": "A2″ (∥ c)", "relative_intensity": 8, "raman_active": false, "kinetic_energy": "O 94%"}, {"frequency_cm-1": 226, "symmetry": "A2′", "relative_intensity": null, "raman_active": false, "kinetic_energy": "O 55%, Ta 39%"}, {"frequency_cm-1": 227, "symmetry": "A1′", "relative_intensity": null, "raman_active": true, "kinetic_energy": "Ta 64%, O 36%"}, {"frequency_cm-1": 234, "symmetry": "A2″ (∥ c)", "relative_intensity": 2, "raman_active": false, "kinetic_energy": "Ta 89%"}, {"frequency_cm-1": 235, "symmetry": "A2′", "relative_intensity": null, "raman_active": false, "kinetic_energy": "Ta 74%, O 24%"}, {"frequency_cm-1": 239, "symmetry": "A1″", "relative_intensity": null, "raman_active": false, "kinetic_energy": "Ta 57%, O 43%"}, {"frequency_cm-1": 243, "symmetry": "A1′", "relative_intensity": null, "raman_active": true, "kinetic_energy": "O 74%, Ta 26%"}, {"frequency_cm-1": 245, "symmetry": "E″", "relative_intensity": null, "raman_active": true, "kinetic_energy": "O 90%"}, {"frequency_cm-1": 261, "symmetry": "E′ (⊥ c)", "relative_intensity": 17, "raman_active": true, "kinetic_energy": "O 48%, Ta 48%"}, {"frequency_cm-1": 268, "symmetry": "E′ (⊥ c)", "relative_intensity": 84, "raman_active": true, "kinetic_energy": "O 57%, Ta 43%"}, {"frequency_cm-1": 271, "symmetry": "A2″ (∥ c)", "relative_intensity": 100, "raman_active": false, "kinetic_energy": "Ta 54%, O 45%"}, {"frequency_cm-1": 278, "symmetry": "E″", "relative_intensity": null, "raman_active": true, "kinetic_energy": "O 78%, Ta 21%"}, {"frequency_cm-1": 288, "symmetry": "E″", "relative_intensity": null, "raman_active": true, "kinetic_energy": "O 62%, Ta 38%"}, {"frequency_cm-1": 298, "symmetry": "E′ (⊥ c)", "relative_intensity": 3, "raman_active": true, "kinetic_energy": "O 81%, Ta 19%"}, {"frequency_cm-1": 303, "symmetry": "A2″ (∥ c)", "relative_intensity": 5, "raman_active": false, "kinetic_energy": "O 92%"}, {"frequency_cm-1": 308, "symmetry": "E″", "relative_intensity": null, "raman_active": true, "kinetic_energy": "O 81%, Ta 19%"}, {"frequency_cm-1": 313, "symmetry": "E′ (⊥ c)", "relative_intensity": 1, "raman_active": true, "kinetic_energy": "O 88%"}, {"frequency_cm-1": 315, "symmetry": "A2′", "relative_intensity": null, "raman_active": false, "kinetic_energy": "O 80%, Ta 20%"}, {"frequency_cm-1": 319, "symmetry": "A1″", "relative_intensity": null, "raman_active": false, "kinetic_energy": "O 95%"}, {"frequency_cm-1": 323, "symmetry": "A1′", "relative_intensity": null, "raman_active": true, "kinetic_energy": "O 82%, Ta 18%"}, {"frequency_cm-1": 325, "symmetry": "E′ (⊥ c)", "relative_intensity": 1, "raman_active": true, "kinetic_energy": "O 81%, Ta 18%"}, {"frequency_cm-1": 334, "symmetry": "A2″ (∥ c)", "relative_intensity": 13, "raman_active": false, "kinetic_energy": "O 97%"}, {"frequency_cm-1": 342, "symmetry": "E″", "relative_intensity": null, "raman_active": true, "kinetic_energy": "O 85%"}, {"frequency_cm-1": 344, "symmetry": "A1″", "relative_intensity": null, "raman_active": false, "kinetic_energy": "O 97%"}, {"frequency_cm-1": 348, "symmetry": "E′ (⊥ c)", "relative_intensity": 12, "raman_active": true, "kinetic_energy": "O 94%"}, {"frequency_cm-1": 351, "symmetry": "A2′", "relative_intensity": null, "raman_active": false, "kinetic_energy": "O 96%"}, {"frequency_cm-1": 352, "symmetry": "E′ (⊥ c)", "relative_intensity": 0, "raman_active": true, "kinetic_energy": "O 76%, Ta 24%"}, {"frequency_cm-1": 356, "symmetry": "A1′", "relative_intensity": null, "raman_active": true, "kinetic_energy": "O 94%"}, {"frequency_cm-1": 358, "symmetry": "E′ (⊥ c)", "relative_intensity": 8, "raman_active": true, "kinetic_energy": "O 90%"}, {"frequency_cm-1": 389, "symmetry": "A2′", "relative_intensity": null, "raman_active": false, "kinetic_energy": "O 92%"}, {"frequency_cm-1": 397, "symmetry": "E″", "relative_intensity": null, "raman_active": true, "kinetic_energy": "O 97%"}, {"frequency_cm-1": 408, "symmetry": "E′ (⊥ c)", "relative_intensity": 12, "raman_active": true, "kinetic_energy": "O 96%"}, {"frequency_cm-1": 409, "symmetry": "E″", "relative_intensity": null, "raman_active": true, "kinetic_energy": "O 94%"}, {"frequency_cm-1": 417, "symmetry": "E′ (⊥ c)", "relative_intensity": 50, "raman_active": true, "kinetic_energy": "O 91%"}, {"frequency_cm-1": 417, "symmetry": "A1′", "relative_intensity": null, "raman_active": true, "kinetic_energy": "O 97%"}, {"frequency_cm-1": 424, "symmetry": "A1″", "relative_intensity": null, "raman_active": false, "kinetic_energy": "O 90%"}, {"frequency_cm-1": 433, "symmetry": "A2′", "relative_intensity": null, "raman_active": false, "kinetic_energy": "O 87%"}, {"frequency_cm-1": 435, "symmetry": "A2″ (∥ c)", "relative_intensity": 15, "raman_active": false, "kinetic_energy": "O 99%"}, {"frequency_cm-1": 441, "symmetry": "A1′", "relative_intensity": null, "raman_active": true, "kinetic_energy": "O 82%, Ta 18%"}, {"frequency_cm-1": 465, "symmetry": "E″", "relative_intensity": null, "raman_active": true, "kinetic_energy": "O 98%", "motion": "stretches Ta–O"}, {"frequency_cm-1": 467, "symmetry": "A1″", "relative_intensity": null, "raman_active": false, "kinetic_energy": "O 96%"}, {"frequency_cm-1": 468, "symmetry": "A2″ (∥ c)", "relative_intensity": 2, "raman_active": false, "kinetic_energy": "O 96%"}, {"frequency_cm-1": 468, "symmetry": "A2′", "relative_intensity": null, "raman_active": false, "kinetic_energy": "O 95%"}, {"frequency_cm-1": 476, "symmetry": "A1′", "relative_intensity": null, "raman_active": true, "kinetic_energy": "O 95%"}, {"frequency_cm-1": 482, "symmetry": "E″", "relative_intensity": null, "raman_active": true, "kinetic_energy": "O 98%", "motion": "stretches Ta–O"}, {"frequency_cm-1": 491, "symmetry": "A2′", "relative_intensity": null, "raman_active": false, "kinetic_energy": "O 91%"}, {"frequency_cm-1": 492, "symmetry": "E′ (⊥ c)", "relative_intensity": 80, "raman_active": true, "kinetic_energy": "O 98%", "motion": "stretches Ta–O"}, {"frequency_cm-1": 497, "symmetry": "E′ (⊥ c)", "relative_intensity": 6, "raman_active": true, "kinetic_energy": "O 98%", "motion": "stretches Ta–O"}, {"frequency_cm-1": 532, "symmetry": "A2″ (∥ c)", "relative_intensity": 70, "raman_active": false, "kinetic_energy": "O 97%", "motion": "stretches Ta–O"}, {"frequency_cm-1": 535, "symmetry": "E″", "relative_intensity": null, "raman_active": true, "kinetic_energy": "O 99%", "motion": "stretches Ta–O"}, {"frequency_cm-1": 568, "symmetry": "E′ (⊥ c)", "relative_intensity": 34, "raman_active": true, "kinetic_energy": "O 99%", "motion": "stretches Ta–O"}, {"frequency_cm-1": 575, "symmetry": "A1″", "relative_intensity": null, "raman_active": false, "kinetic_energy": "O 98%"}, {"frequency_cm-1": 578, "symmetry": "E″", "relative_intensity": null, "raman_active": true, "kinetic_energy": "O 99%", "motion": "stretches Ta–O"}, {"frequency_cm-1": 579, "symmetry": "A1′", "relative_intensity": null, "raman_active": true, "kinetic_energy": "O 97%"}, {"frequency_cm-1": 618, "symmetry": "E′ (⊥ c)", "relative_intensity": 5, "raman_active": true, "kinetic_energy": "O 99%", "motion": "stretches Ta–O"}, {"frequency_cm-1": 622, "symmetry": "A2″ (∥ c)", "relative_intensity": 0, "raman_active": false, "kinetic_energy": "O 100%", "motion": "stretches Ta–O"}, {"frequency_cm-1": 625, "symmetry": "A1″", "relative_intensity": null, "raman_active": false, "kinetic_energy": "O 100%", "motion": "stretches Ta–O"}, {"frequency_cm-1": 628, "symmetry": "A2′", "relative_intensity": null, "raman_active": false, "kinetic_energy": "O 100%", "motion": "stretches Ta–O"}, {"frequency_cm-1": 630, "symmetry": "A1′", "relative_intensity": null, "raman_active": true, "kinetic_energy": "O 100%", "motion": "stretches Ta–O"}, {"frequency_cm-1": 648, "symmetry": "E″", "relative_intensity": null, "raman_active": true, "kinetic_energy": "O 99%", "motion": "stretches Ta–O"}, {"frequency_cm-1": 648, "symmetry": "E″", "relative_intensity": null, "raman_active": true, "kinetic_energy": "O 99%", "motion": "stretches Ta–O"}, {"frequency_cm-1": 669, "symmetry": "E′ (⊥ c)", "relative_intensity": 9, "raman_active": true, "kinetic_energy": "O 99%", "motion": "stretches Ta–O"}, {"frequency_cm-1": 675, "symmetry": "E′ (⊥ c)", "relative_intensity": 0, "raman_active": true, "kinetic_energy": "O 99%", "motion": "stretches Ta–O"}, {"frequency_cm-1": 698, "symmetry": "E″", "relative_intensity": null, "raman_active": true, "kinetic_energy": "O 99%", "motion": "stretches Ta–O"}, {"frequency_cm-1": 704, "symmetry": "E″", "relative_intensity": null, "raman_active": true, "kinetic_energy": "O 99%", "motion": "stretches Ta–O"}, {"frequency_cm-1": 771, "symmetry": "A2′", "relative_intensity": null, "raman_active": false, "kinetic_energy": "O 93%", "motion": "stretches Ta–O"}, {"frequency_cm-1": 856, "symmetry": "A1″", "relative_intensity": null, "raman_active": false, "kinetic_energy": "O 98%", "motion": "stretches Ta–O"}, {"frequency_cm-1": 857, "symmetry": "A1′", "relative_intensity": null, "raman_active": true, "kinetic_energy": "O 99%", "motion": "stretches Ta–O"}, {"frequency_cm-1": 875, "symmetry": "E′ (⊥ c)", "relative_intensity": 17, "raman_active": true, "kinetic_energy": "O 100%", "motion": "stretches Ta–O"}, {"frequency_cm-1": 877, "symmetry": "E′ (⊥ c)", "relative_intensity": 4, "raman_active": true, "kinetic_energy": "O 100%", "motion": "stretches Ta–O"}, {"frequency_cm-1": 917, "symmetry": "E″", "relative_intensity": null, "raman_active": true, "kinetic_energy": "O 100%", "motion": "stretches Ta–O"}, {"frequency_cm-1": 919, "symmetry": "E″", "relative_intensity": null, "raman_active": true, "kinetic_energy": "O 100%", "motion": "stretches Ta–O"}, {"frequency_cm-1": 938, "symmetry": "A2″ (∥ c)", "relative_intensity": 23, "raman_active": false, "kinetic_energy": "O 98%", "motion": "stretches Ta–O"}, {"frequency_cm-1": 990, "symmetry": "A1″", "relative_intensity": null, "raman_active": false, "kinetic_energy": "O 96%", "motion": "stretches Ta–O"}]}, "ground_state": {"method": "r²SCAN", "program": "our DFT code", "energy_above_hull_meV_per_atom": 0, "magnetic_order_without_4f_moments": "none"}, "notes_on_the_results": {"notes": ["The second strongest line, at 268 cm⁻¹, is 84% as strong as the strongest, so a small error could make them change places.", "The Born charges, as means over directions and each element's atoms, are 4.23 for Nd, 7.27 for Ta and −2.90 for O. A line's dipole needn't follow from the mean Born charges, since their principal values run from 6.29 to 9.39 for Ta and from −6.19 to −1.06 for O.", "The remaining notes are on the crystal's structure and ground state.", "Learned potentials relaxed some other structures of this formula and put them higher, and DFT didn't calculate them, so one may still be lower.", "The ground state's band edges weren't searched for again with spin–orbit coupling, so its gap with that may be too wide."]}, "run_times": {"this_property": ["Our DFT code, r²SCAN DFPT Γ-point phonons, permittivity and Born charges with their ground state (54 atoms, 32 k-points, 32-point k-mesh for the field's response in a reduced basis): 2.2 h on 16 vCPUs (Intel Xeon)."]}}